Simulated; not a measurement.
{"formula": "C12H12Br2Cl2CuN2", "space_group": "P-1", "property": "Bader charges", "method": {"name": "r²SCAN+rVV10, with Bader's analysis of the density", "program": "our DFT code", "known_error": "In our tests on over 100 crystals, our DFT code's and VASP's mean charges of an element differed by 0.01 e in the median, and by about 0.3 e at most, in perchlorates, where our DFT code's match a calculation with all the electrons."}, "notes": ["Sites are numbered by element in the order of the structure's list, and are given only where an element's atoms differ by 0.05 e or more.", "A Bader charge is not an oxidation state: in a salt it's usually smaller, and in an alloy it also counts how the atoms share the space.", "Our own script averages the atoms' charges, and gives any maximum of the density on a bond between two like atoms of a non-metal or metalloid to those atoms.", "The remaining notes are on the crystal's structure and ground state.", "r²SCAN binds monovalent Cu in halides too weakly against divalent Cu and the metal, by 0.3 to 0.5 eV for each Cu atom in our tests against measurement. So it makes the real CuCl, CuBr and CuI unstable, and halides with less Cu too stable.", "Without a U, the gap in r²SCAN+rVV10 of a compound with moments on an open d shell can be several times too narrow.", "r²SCAN+rVV10 can choose the wrong magnetic order, or give one to a crystal that really has none."], "caution": "The crystal's structure or ground state is in some doubt; see the notes after the results.", "structure": {"cell": {"a": 6.153, "b": 7.253, "c": 9.417, "alpha": 104.35, "beta": 91.03, "gamma": 114.9}, "sites": [["N", "2i", 0.1213, 0.1429, 0.8458], ["H", "2i", 0.0785, 0.7192, 0.5704], ["H", "2i", 0.2787, 0.9633, 0.5427], ["H", "2i", 0.2801, 0.7285, 0.4368], ["H", "2i", 0.3239, 0.4544, 0.56], ["H", "2i", 0.3735, 0.507, 0.2379], ["H", "2i", 0.4791, 0.281, 0.9411], ["Cu", "1a", 0, 0, 0], ["C", "2i", 0.0369, 0.8794, 0.2627], ["C", "2i", 0.0237, 0.2278, 0.629], ["C", "2i", 0.162, 0.7968, 0.487], ["C", "2i", 0.2678, 0.3642, 0.6399], ["C", "2i", 0.3562, 0.2721, 0.8526], ["C", "2i", 0.4358, 0.3866, 0.7511], ["Br", "2i", 0.1009, 0.7172, 0.8756], ["Cl", "2i", 0.3336, 0.0521, 0.2615]], "relaxed_in": "r²SCAN+rVV10", "starting_structure": "a measured one from the Crystallography Open Database"}, "values": {"mean_charges_e": {"N": -1.31, "H": 0.07, "Cu": 0.94, "C": 0.2, "Br": -0.57, "Cl": -0.21}, "charges_of_unlike_sites_e": {"H1": 0.06, "H2": 0.05, "H3": 0.04, "H4": 0.06, "H5": 0.11, "H6": 0.12, "C1": 0.67, "C2": 0.06, "C3": -0.02, "C4": -0.02, "C5": 0.51, "C6": -0.02}, "mean_basin_volumes_Å3": {"N": 11.8, "H": 6.5, "Cu": 12.7, "C": 9.8, "Br": 39.1, "Cl": 28.3}}, "ground_state": {"method": "r²SCAN+rVV10", "program": "our DFT code", "energy_above_hull_meV_per_atom": 234, "magnetic_order": "ferromagnetic", "kind_of_order_is_decided_in_this_method": false}, "notes_on_the_results": {"notes": ["The remaining notes are on the crystal's structure and ground state.", "The magnetic order is undecided, since the lowest states are too close to rank with confidence."]}, "run_times": {"this_property": ["Our DFT code, r²SCAN+rVV10 single point with Bader charges (31 atoms, 120 k-points, spin-polarised): 44 s on 16 vCPUs (AMD EPYC)."]}}